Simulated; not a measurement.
{"formula": "TbBi2O4Br", "space_group": "P4/mmm", "property": "point defect", "of": {"defect": "Zr on Tb's site"}, "method": {"name": "HSE06 supercell at one k-point, with the atoms held where r²SCAN left them after a search in PBEsol, and corrected for its size", "program": "VASP 6.6.1, with our DFT code for the band gap and the permittivities, and pydefect 0.10.1 for the correction"}, "notes": ["Charges from +1 to −1 were calculated, in a supercell of 64 atoms whose images lie 11.0 Å apart. There, at one mean-value k-point, away from Γ, VASP relaxed nine defect structures with PBEsol, and then, with r²SCAN, the best at each charge that the defect held. A relaxation stops, often at its first step in the second functional, once it is predicted to gain under 4 meV more in the first or 8 meV in the second, and that gain is counted. One that runs out of steps may have up to 50 meV left. The size correction (after Kumagai and Oba) uses a static permittivity of 16 to 28 by axis.", "Only the nearest neighbours are listed, so longer bonds may be left out.", "A shallow level's depth isn't the hybrid's own, since the model takes its mass and permittivity from the study in r²SCAN.", "The remaining notes are on the crystal's structure and ground state.", "Tb is calculated as trivalent, with its 4f electrons held in the core, so their moment and levels are left out. Its PAW file is pslibrary's, regenerated with an added f projector that was set by agreement with VASP.", "Tb's filled 4f level can really lie above the anions' bands, and narrow the gap greatly.", "The gap in r²SCAN is typically 20 to 30% too narrow, by our tests.", "With spin–orbit coupling a gap in r²SCAN is usually too narrow, so it needn't be nearer the real one than the gap without.", "The ground state's values with spin–orbit coupling are our DFT code's without it, plus the changes that VASP finds in r²SCAN, since our DFT code can't add it with our PAW files that hold 4f electrons in the core."], "caution": "Some of these results are doubtful; see the notes after them.", "structure": {"cell": {"a": 3.886, "c": 9.265}, "sites": [["Tb", "1a", 0, 0, 0], ["Bi", "2h", 0.5, 0.5, 0.2683], ["O", "4i", 0, 0.5, 0.1497], ["Br", "1b", 0, 0, 0.5]], "relaxed_in": "r²SCAN", "starting_structure": "a measured one from the Crystallography Open Database"}, "values": {"host_band_gap_eV": 2.27, "stable_charges": [1, 0], "transition_levels": [{"charges": "+1/0", "above_valence_band_eV": 2.27, "below_conduction_band_eV": 0.0, "kind": "shallow donor"}]}, "ground_state": {"method": "r²SCAN", "program": "our DFT code", "energy_above_hull_meV_per_atom": 0, "magnetic_order_without_4f_moments": "none"}, "notes_on_the_results": {"notes": ["VASP then ran HSE06 on two of the defect's structures and on the perfect cell, with the atoms held. Those are the states that were stable in r²SCAN or might become so, with any other spin that lay lowest in PBEsol but that neither of the two could hold, and the hybrid hasn't tested any other charge. The valence-band top is the perfect cell's highest level, moved by r²SCAN's step from its k-point to the true top, and the gap of 2.3 eV is HSE06's by our DFT code. These values leave out spin–orbit coupling, which narrows the ground state's gap by 0.18 eV. The 4f electrons of Tb are held in the core, so any band edge, level or trapping that they would bring is left out.", "As the Fermi level rises through the gap, the defect's charge goes from +1 to 0. (+1/0) is shallow: no deeper state of its electron was found, and a hydrogen-like model with a calculated band mass of 0.27 free-electron masses binds it by under 0.01 eV. No negative state was found to be stable in the gap.", "Counting from the valence-band top, the study from r²SCAN's energies, in the same gap, has (+1/0) shallow, under 0.01 eV from the conduction-band bottom by a hydrogen-like model.", "At a charge of +1, it has 8 O at 2.26 Å, where Tb had 8 O at 2.39 Å.", "In HSE06 some of the charge is in a band at a charge of 0, so that state is left out.", "Where Zr has a partly filled d or f shell, its levels are less sure, since its structures and spins come from semilocal functionals, and a hybrid too can misplace such a shell. At a charge of −1 the extra electrons spread widely from each of the search's usual starting structures that settled in PBEsol, whose conduction band lies too low. So three distorted starting structures were relaxed again at a k-point where that band lies 1.08 eV higher. None gave a settled structure with those electrons localised in the gap. A DX centre isn't ruled out.", "These further numbers aren't settled. A state at a charge of 0 isn't counted, since some of the charge is in a band. If it is counted, then by HSE06's own states, at +1 and 0, (+1/0) lies 0.55 eV inside the conduction band. The energy of so spread an electron depends on the cell. At its one k-point, the perfect crystal's lowest empty level lies 0.74 eV above the conduction-band bottom, and the electron gains up to 0.12 eV by exchange with itself.", "The remaining notes are on the crystal's structure and ground state.", "The ground state's band edges weren't searched for again with spin–orbit coupling, so its gap with that may be too wide."], "on_the_method": {"known_error": "Twenty donors' levels were 0.13 eV from measured ones on average, but the eight deeper than 0.1 eV were 0.3 off and the worst 1.2."}}, "run_times": {"this_property": ["Our DFT code, r²SCAN single point, 2 runs (8 atoms): 11 s (72 k-points) and 13 s (256 k-points) on 4 vCPUs (Intel Xeon).", "Our DFT code, HSE06 single point with band energies (8 atoms, 72 k-points, bands at 2 k-points): 33 s on 16 vCPUs (Intel Xeon).", "Our DFT code, r²SCAN single point with band energies (8 atoms, 128 k-points, bands at 4 k-points): 14 s on 4 vCPUs (Intel Xeon).", "Our DFT code, r²SCAN DFPT Γ-point phonons, permittivity and Born charges with their ground state (8 atoms, 100 k-points, 400-point k-mesh for the field's response in a reduced basis, 1,176-point k-mesh for the sum of the electric susceptibility): 80 s on 16 vCPUs (AMD EPYC).", "pydefect, finite-size charge corrections, 9 runs: 1 to 4 s each on 4 vCPUs (AMD EPYC), summing to 20 s.", "Its runs, timed or not, include those on the perfect crystal, and the semilocal search for the defect's structures."]}}